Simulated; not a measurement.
{"formula": "PtVO4", "space_group": "I4_1md", "property": "surface energy and band edges", "of": {"face": "(1 0 1)", "terminations": ["Pt, with O at 0.89 Å and VO2 at 1.11 Å beneath it as cut", "O, with PtO2 at 0.28 Å, O at 0.56 Å and V at 1.37 Å beneath it as cut"]}, "method": {"name": "r²SCAN on a slab, with HSE06 for the band edges that are marked so", "program": "dft"}, "notes": ["The cut breaks 14.2 Pt–O (1.98 to 2.00 Å) and 3.6 V–O (1.94 Å) bonds per nm², for the two new faces together.", "The slab's two sides differ, so its energy and stress are their means, and any pair of numbers is in the order of the terminations.", "The slab is bare and stoichiometric. A learned potential (PET-OMat) chose its cut and starting positions, from which r²SCAN relaxed it, with its middle held.", "The values leave out spin–orbit coupling.", "The remaining notes are on the crystal's structure and ground state.", "r²SCAN can choose the wrong magnetic order, or give one to a crystal that really has none."], "caution": "Some of these results are doubtful; see the notes after them.", "structure": {"cell": {"a": 6.37, "c": 6.118}, "sites": [["Pt", "4a", 0, 0, 0], ["V", "4a", 0, 0, 0.4966], ["O", "8b", 0, 0.3026, 0.5043], ["O", "8b", 0, 0.3102, 0.9894]], "relaxed_in": "r²SCAN", "starting_structure": "a calculated one from the Open Quantum Materials Database", "slab": {"atoms": 144, "thickness_A": 26.5, "surface_cell": {"a": 6.37, "b": 8.83, "gamma": 90.0}}}, "values": {"mean_surface_energy_J_per_m2": null, "ionisation_energy_eV": null, "electron_affinity_eV": null}, "ground_state": {"method": "r²SCAN", "program": "dft", "energy_above_hull_meV_per_atom": 37, "magnetic_order": "antiferromagnetic"}, "notes_on_the_results": {"notes": ["The slab, or the cell that it's set against, may not have kept the crystal's state of spins and orbitals, since the slab has under a quarter of that cell's gap. So its figures are unreliable, and none is given as a value.", "The remaining notes are on the crystal's structure and ground state.", "Without a U, the gap in r²SCAN of a compound with moments on an open d shell can be several times too narrow."], "on_the_method": {"known_error": "None applies, since it gives no value."}}, "run_times": {"this_property": ["The learned potential PET-OMat, first guess at the structure, which DFT may not use (24 atoms): 10 s on 4 vCPUs (AMD EPYC).", "The learned potential PET-OMat, screening and relaxations of candidate slabs, 4 runs: from 1.9 min (at most 96 atoms, 1 face) to 5.6 min (at most 96 atoms, 8 faces) on 16 vCPUs, summing to 16 min.", "r²SCAN relaxation in a fixed cell, 8 runs (spin-polarised, cell with vacuum): from 89 s (96 atoms, 9 k-points, 7 steps) to 12 min (96 atoms, 15 k-points, 10 steps) on 16 vCPUs, summing to 43 min.", "r²SCAN relaxation in a fixed cell, 2 runs (144 atoms, spin-polarised, cell with vacuum): 7.3 min (30 k-points, 8 steps) and 14 min (28 k-points, 7 steps) on 32 vCPUs (AMD EPYC).", "r²SCAN single point, 20 runs (spin-polarised): from 29 s (24 atoms, 144 k-points) to 21 min (144 atoms, 63 k-points, cell with vacuum) on 16 vCPUs, summing to 99 min.", "r²SCAN single point, 2 runs (144 atoms, 60 k-points, spin-polarised, cell with vacuum): 18 to 22 min each on 32 vCPUs (Intel Xeon).", "r²SCAN single point with band energies, 4 runs (spin-polarised): from 11 s (24 atoms, 108 k-points, bands at 1 k-point) to 15 min (144 atoms, 63 k-points, bands at 16 k-points, cell with vacuum) on 16 vCPUs (AMD EPYC), summing to 30 min.", "r²SCAN single point with band energies (24 atoms, 30 k-points, bands at 1 k-point, spin-polarised): 49 s on 4 vCPUs (Intel Xeon).", "r²SCAN single point with band energies (144 atoms, 60 k-points, bands at 22 k-points, spin-polarised, cell with vacuum): 24 min on 32 vCPUs (Intel Xeon).", "HSE06 single point with band energies (24 atoms, 30 k-points, bands at 4 k-points, spin-polarised): 62 s on 16 vCPUs (AMD EPYC).", "HSE06 single point, 3 runs (spin-polarised, cell with vacuum): from 4.3 min (96 atoms, 4 k-points) to 24 min (96 atoms, 8 k-points) on 16 vCPUs, summing to 36 min.", "HSE06 single point (96 atoms, 12 k-points, spin-polarised, cell with vacuum): 12 min on 32 vCPUs (AMD EPYC).", "Together these used 112 vCPU-hours.", "These runs were for 4 cuts of its faces together."]}}